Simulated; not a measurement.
{"formula": "ZnV2O6", "space_group": "C2/c", "property": "Bader charges", "method": {"name": "r²SCAN, with Bader's analysis of the density", "program": "our DFT code", "known_error": "In our tests on over 100 crystals, our DFT code's and VASP's mean charges of an element differed by 0.01 e in the median, and by about 0.3 e at most, in perchlorates, where our DFT code's match a calculation with all the electrons."}, "notes": ["A Bader charge is not an oxidation state: in a salt it's usually smaller, and in an alloy it also counts how the atoms share the space.", "Our own script averages the atoms' charges, and gives any maximum of the density on a bond between two like atoms of a non-metal or metalloid to those atoms.", "The remaining notes are on the crystal's structure and ground state.", "In our tests on thirteen oxides of pentavalent V, the gap in r²SCAN was from 13% narrower than the measured one to 30% wider, and more often wider."], "caution": "The crystal's structure or ground state is in some doubt; see the notes after the results.", "structure": {"cell": {"a": 10.151, "b": 8.349, "c": 4.954, "beta": 118.05}, "sites": [["Zn", "4e", 0, 0.2485, 0.25], ["V", "8f", 0.2443, 0.418, 0.0575], ["O", "8f", 0.1332, 0.4293, 0.556], ["O", "8f", 0.1344, 0.0735, 0.5564], ["O", "8f", 0.1382, 0.2491, 0.04]], "relaxed_in": "r²SCAN", "starting_structure": "a calculated one from the Open Quantum Materials Database"}, "values": {"mean_charges_e": {"Zn": 1.48, "V": 2.3, "O": -1.01}, "mean_basin_volumes_Å3": {"Zn": 8.7, "V": 6.3, "O": 11.9}}, "ground_state": {"method": "r²SCAN", "program": "our DFT code", "energy_above_hull_meV_per_atom": 51, "magnetic_order": "none"}, "notes_on_the_results": {"notes": ["The remaining notes are on the crystal's structure and ground state.", "Another structure of this formula, one from the Materials Project in space group C2/m, lies 46 meV per atom below the crystal."]}, "run_times": {"this_property": ["Our DFT code, r²SCAN single point with Bader charges (18 atoms, 245 k-points): 12 s on 16 vCPUs (AMD EPYC)."]}}